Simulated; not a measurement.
{"formula": "Y3Ni2Ga7", "space_group": "Cmmm", "property": "phonon-limited electrical resistivity", "method": {"name": "Harmonic phonons and their coupling to the electrons by linear response in r²SCAN, without spin–orbit coupling, and then the Boltzmann equation, whose result our own script scales to the converged plasma energy", "program": "dft", "known_error": "In our tests it gave 0.35 to 1.6 times the measured resistivities of 37 compounds, and typically 0.85 times."}, "notes": ["The mesh of phonons stands for a supercell 12 Å wide. The electrons' smearing of 0.4 eV, with which the phonons were calculated, can hide a weak charge-density wave. For the sums over the Fermi surface, the phonons and their coupling were interpolated onto a much denser mesh.", "The resistivity that is given without an axis is the inverse of the conductivity's mean over directions, the mean free path is a mean too, and the plasma energy a root mean square.", "Spin fluctuations are left out, and if they are strong here they would add to the resistivity.", "In our tests on 20 superconductors, λ in r²SCAN was typically 1.5 times the value inferred from experiment."], "caution": "Some of these results are doubtful; see the notes after them.", "structure": {"cell": {"a": 4.14, "b": 25.506, "c": 4.148}, "sites": [["Y", "2a", 0, 0, 0], ["Y", "4j", 0, 0.3181, 0.5], ["Ni", "4i", 0, 0.1303, 0], ["Ga", "2c", 0.5, 0, 0.5], ["Ga", "4i", 0, 0.2223, 0], ["Ga", "4i", 0, 0.4139, 0], ["Ga", "4j", 0, 0.0863, 0.5]], "relaxed_in": "r²SCAN", "starting_structure": "a calculated one from the Alexandria database"}, "values": {"resistivity_300K_microohm_cm": 32, "resistivity_by_axis_300K_microohm_cm": {"a": 24, "b": 83, "c": 25}, "resistivity_rise_300K_percent_per_K": 0.35, "resistivity_77K_microohm_cm": 5.8, "resistivity_of_8nm_wire_along_best_of_three_axes_300K_microohm_cm": 33, "current_weighted_mean_free_path_300K_nm": 5.4, "drude_lifetime_300K_fs": 8.5, "electronic_thermal_conductivity_by_wiedemann_franz_300K_W_per_m_K": 23, "plasma_energy_eV": 4.3, "plasma_energy_by_axis_eV": {"a": 4.9, "b": 2.6, "c": 4.9}, "root_mean_square_fermi_speed_1e6_m_per_s": 0.53, "states_of_both_spins_at_fermi_level_per_eV_per_atom": 0.45, "electron_phonon_coupling_lambda": 0.49, "transport_electron_phonon_coupling": 0.5, "phonon_energy_below_which_half_of_the_transport_coupling_lies_meV": 13, "phonon_energy_below_which_half_of_the_resistivity_at_77K_lies_meV": 11}, "ground_state": {"method": "r²SCAN", "program": "dft", "energy_above_hull_meV_per_atom": 25, "magnetic_order": "none"}, "notes_on_the_results": {"notes": ["In μΩ cm, the resistivity is 1207 times the transport coupling, λ_tr, over the square of the plasma energy in eV, times 0.97 for how fully 300 K excites the phonons, and times 0.98 for the rest: the current favours the states that scatter least, and the bands change within kT of the Fermi level. The rise with temperature and the value at 77 K are by Ziman's formula, which at 77 K lay 10 to 80% above the full Boltzmann equation in our tests.", "The wire is a square one along a, the best of three directions at right angles, whose walls scatter every electron diffusely. Wires in other directions may differ: in our two tests on cubic metals, they gave up to 7% more in NiAl, and about twice as much in ReO₃.", "The mean free path isn't scaled to the converged plasma energy, and its convergence with the mesh for the Fermi surface wasn't checked. With an eighth of the points on the mesh for the Fermi surface, the resistivity comes out within 1%, and the wire's differs by 1%. The full mesh's density of states is within 3% of the converged one. The phonons' own mesh wasn't refined. The phonons were calculated directly at none of the wavevectors that would double the primitive cell, so an instability there could be missed."]}, "run_times": {"this_property": ["r²SCAN single point, 2 runs (12 atoms): 16 s (60 k-points) and 43 s (480 k-points) on 4 vCPUs (Intel Xeon).", "r²SCAN relaxation (12 atoms, 243 k-points, 4 steps): 83 s on 4 vCPUs (AMD EPYC 7R43).", "r²SCAN DFPT electron–phonon coupling with its ground state, Boltzmann resistivity and Eliashberg equations (12 atoms, 243 k-points, 9-point q-mesh, 4,608-point fine k- and q-mesh): 78 min on 60 vCPUs (Intel Xeon).", "Together these used 78 vCPU-hours."]}}